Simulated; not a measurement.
{"formula": "Na3Tc2O6", "space_group": "C2/m", "property": "relaxed structure and formation energy", "method": {"name": "r²SCAN", "program": "dft", "known_error": "On oxides and halides in our tests, it missed measured formation enthalpies by 0.07 eV per atom and volumes by 1% on average. Its competing phases and elements may have used any of our builds. Put on one zero, their energies agreed within 0.13 meV per atom in nine of ten, but about one magnetic run in fifty ended in another state."}, "notes": ["A learned potential took the relaxation's first steps, and DFT finished it. No distortion of lower symmetry was looked for, except any that an order of spins or orbitals brings, so the crystal may be unstable against one.", "The hull is built from a list of measured and predicted phases of these elements, in the same method. Most of those were relaxed by a learned potential and then loosely by DFT, which in a few left the potential's cell as it was.", "In our tests the cohesive energies of 22 transition metals missed by 0.4 eV per atom on average, and a compound carries its elements' errors in proportion.", "The density takes Tc's mass number as 98.", "A label such as Na1 counts that element's sites, in the structure's order.", "The formation energy is relative to bcc Na, hcp Tc and O₂ molecules.", "Our list of phases has no other structure of this formula, so none was compared.", "Technetium has no stable isotope, so this crystal is radioactive.", "Without a U, r²SCAN can turn an insulating oxide or halide with moments into a metal.", "r²SCAN can give a metal moments that are too large, or that the real one lacks, and can choose the wrong order."], "caution": "Some of these results are doubtful; see the notes after them.", "values": {"formation_energy_eV_per_atom": -1.754, "energy_above_hull_meV_per_atom": 42, "cohesive_energy_eV_per_atom": 4.74, "band_gap_eV": 0.0, "states_at_fermi_level_per_eV_per_atom": 0.16, "unenhanced_sommerfeld_coefficient_mJ_per_K2_per_mol_of_atoms": 0.37, "density_g_per_cm3": 4.43, "volume_Å3_per_atom": 12.29, "magnetic_order": "antiferromagnetic", "kind_of_order_is_decided_in_this_method": true, "net_moment_μB_per_formula_unit": 0.0, "dimensions_of_bonding": 3, "is_polar": false, "nearest_neighbours_Å": {"Tc–O": 1.98, "Na–O": 2.23}, "neighbours": {"Na1": "6 O (2 at 2.23 and 4 at 2.32 Å) [NaO₆ octahedron, angles 77 to 103°]", "Na2": "6 O (2 at 2.34, 2 at 2.42 and 2 at 2.50 Å) [NaO₆ octahedron, angles 74 to 106°]", "Tc": "6 O (2 at 1.98, 2 at 2.00 and 2 at 2.01 Å) [TcO₆ octahedron, angles 77 to 96°]", "O1": "2 Tc at 2.00 Å (101° apart) and 3 Na (1 at 2.23 and 2 at 2.50 Å)", "O2": "2 Tc at 1.98 and 2.01 Å (103° apart) and 3 Na (1 at 2.32, 1 at 2.34 and 1 at 2.42 Å)"}, "shortest_distances_of_other_pairs_Å": {"Na–Na": 3.01, "Na–Tc": 3.05, "Tc–Tc": 3.08}, "lowest_mixture_of_other_formulas": [{"formula": "Na2TcO3", "space_group": "C2/m", "share_of_atoms": 0.545, "formation_energy_eV_per_atom": -1.815, "structure_is_by_analogy": true}, {"formula": "NaTcO3", "space_group": "Pnma", "share_of_atoms": 0.455, "formation_energy_eV_per_atom": -1.771, "structure_is_from": "OQMD"}], "energy_above_that_mixture_meV_per_atom": 42}, "structure": {"cell": {"a": 5.276, "b": 9.5, "c": 5.613, "beta": 106.07}, "sites": [["Na", "2a", 0, 0, 0], ["Na", "4h", 0, 0.1583, 0.5], ["Tc", "4g", 0, 0.3379, 0], ["O", "4i", 0.3111, 0, 0.7994], ["O", "8j", 0.2449, 0.1914, 0.197]], "relaxed_in": "r²SCAN", "before_relaxation": {"source": "a calculated one from the Open Quantum Materials Database", "space_group": "C2/m", "cell": {"a": 5.297, "b": 8.795, "c": 5.502, "beta": 103.78}, "sites": [["Na", "2a", 0, 0, 0], ["Na", "4h", 0, 0.1666, 0.5], ["Tc", "4g", 0, 0.3574, 0], ["O", "4i", 0.2951, 0, 0.7509], ["O", "8j", 0.2408, 0.1886, 0.1949]]}}, "notes_on_the_results": {"notes": ["The states at the Fermi level are averaged over about 0.1 eV. Its bands overlap so little that this average may be what gives it most of them, so they and the Sommerfeld coefficient are only rough.", "Through its 6 O, Na1 shares edges with 4 Na and 6 Tc, and corners with 4 Na (Na–O–Na 163°). Through its 6 O, Na2 shares edges with 5 Na and 4 Tc, and corners with 2 Na (Na–O–Na 163°) and 4 Tc. Through its 6 O, Tc shares edges with 7 Na and 3 Tc, and corners with 4 Na.", "Any gap is under 0.05 eV, as the valence and conduction bands touch or nearly do. They are at most 0.01 eV apart."]}, "run_times": {"relaxation_and_ground_state": ["The learned potential PET-MAD, first guess at the structure, which DFT may not use (11 atoms): 12 s on 4 vCPUs (AMD EPYC).", "r²SCAN single point, 2 runs (11 atoms): 14 s (245 k-points, light settings) and 24 s (84 k-points, spin-polarised) on 4 vCPUs (Intel Xeon).", "r²SCAN single point, 39 runs (spin-polarised): from 3 s (11 atoms, 200 k-points, light settings) to 58 s (22 atoms, 324 k-points) on 16 vCPUs, summing to 9.2 min.", "r²SCAN relaxation, 6 runs: from 7 s (11 atoms, 288 k-points, spin-polarised, 6 steps) to 35 s (22 atoms, 144 k-points, spin-polarised, 6 steps) on 16 vCPUs, summing to 2.1 min.", "r²SCAN single point with band energies, 3 runs (22 atoms, 324 k-points, spin-polarised): from 19 s (bands at 50 k-points) to 79 s (bands at 272 k-points) on 16 vCPUs, summing to 2.7 min.", "Together these used 3.8 vCPU-hours."]}}